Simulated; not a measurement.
{"fragment": "SiHI", "formula": "SiHI", "face": "NiSi(010)", "about": "Part of a network of reactions for the thermal atomic layer deposition of NiSi on itself. The slab was cut from the crystal at rev-vdW-DF2's lattice (a = 5.156, b = 3.364, c = 5.600 Å), and is 6.7 Å thick, with its lowest 40% of atoms held and Ni and Si outermost. In rev-vdW-DF2 its surface energy is 16% above that of the lowest face that was tried, (111), at chemical potentials midway between those of the film's equilibria with its two neighbouring solids. In rev-vdW-DF2's tests of this slab with Cl, CO and an adatom, a finer k-mesh than the energies' moved an energy of adsorption by up to 0.01 eV (0.9%), a wider cell (where the site was the same) by 0.05 eV (3.9%), and more held layers by 0.03 eV (2.3%), where the percentages are of those energies' mean size. Large adsorbates in the wide cell also shift the top atoms sideways, by up to 0.5 Å, which those tests don't cover. ", "method": "Plane-wave PAW DFT. rev-vdW-DF2 made the structures and vibrations, from starts that learned potentials proposed, and r²SCAN+rVV10, optB88-vdW and RPBE are single points on those structures. optB88-vdW is close kin to rev-vdW-DF2, so their agreement shows little, and RPBE has no dispersion, so it binds large fragments too weakly. A star marks what is adsorbed. Each fragment is alone in its cell on a clean face, where a film that grows is crowded and rough. Energies are electronic, with no zero-point energy unless they say so. The slab is Ni40Si40, with its lowest 32 atoms held, in a cell of 1.16 nm² by 22.5 Å, with a dipole correction. Its k-mesh is 2×2 shifted for structures and 3×3 shifted for energies, which are extrapolated from a Gaussian smearing of 0.2 eV. Each energy had a search for lower electronic states. rev-vdW-DF2's also tested for a magnet, and the other methods have spin only where it found one. Free molecules and solids were relaxed in rev-vdW-DF2 too, in cells and meshes of their own, and each method has one cutoff for them and the slab. Atoms count as bonded within 1.22 times the sum of their covalent radii plus 0.1 Å, and hollows of different stacking aren't told apart. Wavenumbers are with the slab held still, so by the reduced mass the stretch of a bond to one of its atoms is too low, by up to about half where that atom is much the lighter.", "search": "The learned potential PET-MAD relaxed 40 starts, which were made by docking it at random sites. It then tried 16 changes to the lowest. Another learned potential relaxed 96 more starts. DFT relaxed 4 of the proposed structures.", "known_errors": ["Against 9 binding energies of H, O and small molecules on Ru, Rh and Ir, derived from measurements, the mean absolute error was 0.33 eV (29% of the mean size) in rev-vdW-DF2, 0.49 (43%) in r²SCAN+rVV10, 0.33 (29%) in optB88-vdW and 0.29 (25%) in RPBE. In rev-vdW-DF2, all of them were too strong. RPBE's error is mostly that of NH₃ and two alkanes, which it binds too weakly or not at all. In rev-vdW-DF2, 7 differences between them of over 0.2 eV (0.61 on average) were 25% off, and 100% had the right sign. So rev-vdW-DF2 missed our pass mark (0.2 eV and 25%, with differences under 50% off and 85% right in sign). Trends between faces are barely tested. No measured case had a halogen, a precursor or a large ligand, or was on Mo or a compound.", "A random 75 early fragments were searched again, about three times as hard and from another seed. In rev-vdW-DF2 that found a state over 0.1 eV lower (3% of a mean formation energy) in 6 of them, by at most 0.8 eV. The larger ones among them had had about 50 to 65 starts on PET-MAD, where later ones have 112."], "first_starts_that_became_something_else_on_PET-MAD": {"SiH* + I*": 16, "H* + I* + Si*": 1}, "formation_energy_eV": {"reaction": "SiH4(g) + HI(g) → SiHI* + 2 H2(g)", "rev-vdW-DF2": -2.08, "r²SCAN+rVV10": -2.3, "optB88-vdW": -2.03, "RPBE": -1.33, "range": "0.97 eV, 50% of their mean size (0.27 eV without RPBE)", "signs": "agree"}, "in_rev-vdW-DF2": {"bonded": "Si to 2 Si; I to 1 Ni", "bonds_to_the_slab_Å": {"Si1–Si(s)": [2.34, 2.35], "I3–Ni(s)": [2.69]}, "own_bonds_Å": {"Si1–H2": 1.5, "Si1–I3": 2.57}, "bader_charge_e": -0.13, "bader_charges_e": {"Si1": 0.87, "H2": -0.62, "I3": -0.38}, "work_function_eV": {"clean": 5.01, "with_it": 4.8}, "d_band_centre_of_the_bonded_atoms_when_clean_eV": -1.77, "largest_move_of_a_slab_atom_Å": 0.26, "wavenumbers_cm-1": "38 59 76 243 279 302 541 586 2078", "poses_and_their_eV_above_it_on_the_structures_mesh": [["Si to 2 Si; I to 1 Ni", 0.0], ["Si to 1 Ni and 2 Si; H to 1 Ni", 0.03], ["Si to 2 Ni and 2 Si; H to 1 Ni", 0.24], ["Si to 2 Ni and 1 Si; I to 1 Si", 0.28]], "structure_Å": "Si1 0.00 0.00 1.70; H2 -0.78 -0.46 2.90; I3 2.10 1.17 2.62; Si(s) 1.21 -1.10 0.03; Si(s) -0.94 1.42 0.08; Ni(s) 2.82 0.64 0.08"}, "run_times": ["a search for a fragment's poses with the learned potential PET-MAD (83 atoms): 152 s on 16 vCPUs (AMD EPYC).", "relaxations with a learned potential, and not DFT (83 atoms): 12 s on one shared H100.", "rev-vdW-DF2 relaxation of a slab, 5 runs (80 to 83 atoms): 40 to 133 s each on 16 vCPUs (AMD EPYC, Intel Xeon).", "rev-vdW-DF2 single point on a slab, with a search for lower electronic states, 4 runs (80 to 83 atoms): 25 to 1,183 s each on 16 vCPUs (AMD EPYC, Intel Xeon).", "r²SCAN+rVV10 single point on a slab, with a search for lower electronic states, 2 runs (80 to 83 atoms): 156 to 243 s each on 16 vCPUs (Intel Xeon).", "optB88-vdW single point on a slab, with a search for lower electronic states, 2 runs (80 to 83 atoms): 48 to 60 s each on 16 vCPUs (Intel Xeon).", "RPBE single point on a slab, with a search for lower electronic states, 2 runs (80 to 83 atoms): 28 to 56 s each on 16 vCPUs (AMD EPYC).", "rev-vdW-DF2 force constants of an adsorbate by finite differences in the DFT code (83 atoms): 201 s on 16 vCPUs (AMD EPYC)."]}